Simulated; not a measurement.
{"formula": "PmNpO4", "space_group": "P4/mbm", "property": "magnetic ground state among collinear orders", "method": {"name": "r²SCAN", "program": "our DFT code", "known_error": "On compounds of Ce, Yb and the actinides in our tests, it told rightly whether a magnet has a net moment or is an antiferromagnet in 29 of 41, and gave moments to 30 of 43 that have no magnetic order."}, "notes": ["The moments are spins alone, and a site's is that within a sphere whose radius is about 0.4 of its atom's shortest bond.", "The values with spin–orbit coupling rest on a further run, with no atom moved and the spins started along c. All the others leave it out. That run, and the one without it on the same k-points, are VASP's in r²SCAN, since our DFT code can't add it with our PAW files that hold 4f electrons in the core. VASP's hold them there too. A small change in an actinide's spin doesn't show that the coupling matters little.", "Pm is calculated as trivalent, with its 4f electrons held in the core, so their moment and levels are left out. Its PAW file is pslibrary's, regenerated with an added f projector that was set by agreement with VASP.", "A partly filled 5f shell has several states in r²SCAN, and a calculation can end in one that is up to 0.1 eV per atom above the lowest, with another gap and another ranking of the magnetic orders.", "The moments on neptunium are the spins alone, without the orbital moment, which opposes the spin and is usually as large or larger. The real moments on neptunium, and their order, may be quite different, or they may vanish.", "r²SCAN puts the filled 5f levels of neptunium too high and the empty ones too low, so the real gap may be much wider than r²SCAN's, as it was by 1.5 to 2 eV in our tests of three dioxides.", "With spin–orbit coupling a gap in r²SCAN is usually too narrow, so it needn't be nearer the real one than the gap without.", "The ground state's values with spin–orbit coupling are our DFT code's without it, plus the changes that VASP finds in r²SCAN, since our DFT code can't add it with our PAW files that hold 4f electrons in the core."], "caution": "Some of these results are doubtful; see the notes after them.", "structure": {"cell": {"a": 5.411, "c": 5.547}, "sites": [["Pm", "2a", 0, 0, 0], ["Np", "2c", 0, 0.5, 0.5], ["O", "8k", 0.2147, 0.7147, 0.2621]], "relaxed_in": "r²SCAN", "starting_structure": "a calculated one from the Open Quantum Materials Database"}, "values": {"magnetic_order_without_4f_moments": "ferromagnetic", "kind_of_order_is_decided_in_this_method": false, "net_moment_without_4f_moments_μB_per_formula_unit": 2.0, "magnetisation_without_4f_moments_T": 0.29, "site_moments_without_4f_moments_μB": {"Np": 1.82, "O": -0.05}, "with_spin_orbit": {"sizes_of_spin_moments_without_4f_moments_μB": {"Np": 1.74}, "net_spin_moment_without_4f_moments_μB_per_formula_unit": 1.91}, "without_it_on_the_same_k_points": {"sizes_of_spin_moments_without_4f_moments_μB": {"Np": 1.82}, "net_spin_moment_without_4f_moments_μB_per_formula_unit": 2.0}, "list_of_orders": [{"order": "parallel spins", "energy_meV_per_magnetic_atom": 0}, {"order": "spins opposed in none of the Np–Np pairs at 3.83 Å, none at 5.41 Å and all at 5.55 Å", "energy_meV_per_magnetic_atom": 0.1}, {"order": "spins opposed in 1/4 of the Np–Np pairs at 3.83 Å, half at 5.41 Å and all at 5.55 Å", "energy_meV_per_magnetic_atom": 5.3}, {"order": "spins opposed in half of the Np–Np pairs at 3.83 Å, all at 5.41 Å and all at 5.55 Å", "energy_meV_per_magnetic_atom": 10.3}, {"order": "spins opposed in all of the Np–Np pairs at 3.83 Å, none at 5.41 Å and all at 5.55 Å", "energy_meV_per_magnetic_atom": 20}]}, "ground_state": {"method": "r²SCAN", "program": "our DFT code", "energy_above_hull_meV_per_atom": 8}, "notes_on_the_results": {"notes": ["By their coarse meshes of k-points, the list's energies can be several meV off.", "The crystal lies 8 meV per atom above another structure of this formula, one from Alexandria in space group R-3m.", "The magnetic order is undecided, since the lowest states are too close to rank with confidence. One of them has opposed spins and no net moment, and the values are for another.", "This is the lowest state found from ten collinear starts. The list's distances and energies, per Np, are from rougher runs with fewer k-points, on the structure relaxed from parallel spins. With the full k-points, and relaxed only where that promised a gain, the best other state lies 0.1 meV per Np higher. The gap depends on the order: in r²SCAN and on the same k-points, another state, with opposed spins and no net moment, has a gap that is 0.18 eV wider. The list leaves out further states, from +10.5 up.", "The ground state's band edges weren't searched for again with spin–orbit coupling, so its gap with that may be too wide."]}}